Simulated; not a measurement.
{"formula": "SrBi2F11", "space_group": "Ibam", "property": "relaxed structure and formation energy", "method": {"name": "r²SCAN", "program": "dft", "known_error": "On oxides and halides in our tests, it missed measured formation enthalpies by 0.07 eV per atom and volumes by 1% on average. Its competing phases and elements may have used any of our builds. Put on one zero, their energies agreed within 0.13 meV per atom in nine of ten, but about one magnetic run in fifty ended in another state."}, "notes": ["A learned potential took the relaxation's first steps, and DFT finished it. No distortion of lower symmetry was looked for, except any that an order of spins or orbitals brings, so the crystal may be unstable against one.", "The values with spin–orbit coupling rest on a further run, with no atom moved. All the others leave it out. In our tests on four compounds of Pb, formation energies lay 0.12 eV per atom below measured enthalpies on average without the coupling, and 0.03 below with it.", "The hull is built from a list of measured and predicted phases of these elements, in the same method. Most of those were relaxed by a learned potential and then loosely by DFT, which in a few left the potential's cell as it was.", "Without spin–orbit coupling, which lowers free atoms of Tl, Pb, Bi and Po, the cohesive energy is too high.", "The states at the Fermi level are averaged over about 0.1 eV.", "A label such as F1 counts that element's sites, in the structure's order.", "The formation energy is relative to fcc Sr (ferromagnetic in r²SCAN, unlike the real metal; the moments lower that metal by about 8 meV per Sr atom), rhombohedral Bi and F₂ molecules.", "Our list of phases has no other structure of this formula, so none was compared."], "caution": "Some of these results are doubtful; see the notes after them.", "values": {"formation_energy_eV_per_atom": -2.531, "energy_above_hull_meV_per_atom": 55, "cohesive_energy_eV_per_atom": 3.68, "band_gap_eV": 0.0, "states_at_fermi_level_per_eV_per_atom": 0.23, "unenhanced_sommerfeld_coefficient_mJ_per_K2_per_mol_of_atoms": 0.55, "density_g_per_cm3": 4.99, "volume_Å3_per_atom": 16.98, "magnetic_order": "none", "formation_energy_with_spin_orbit_eV_per_atom": -2.45, "band_gap_with_spin_orbit_eV": 0.0, "states_at_fermi_level_with_spin_orbit_per_eV_per_atom": 0.24, "dimensions_of_bonding": 3, "is_polar": false, "nearest_neighbours_Å": {"Bi–F": 2.06, "Sr–F": 2.49}, "neighbours": {"Sr": "8 F (4 at 2.49 and 4 at 2.51 Å) [SrF₈ square antiprism]", "Bi": "7 F at 2.06 to 2.23 Å", "F1": "2 Bi at 2.19 Å (180° apart)", "F2": "2 Bi at 2.14 and 2.23 Å (161° apart)", "F3": "1 Bi at 2.06 Å and 1 Sr at 2.49 Å", "F4": "1 Bi at 2.07 Å and 1 Sr at 2.51 Å"}, "lowest_mixture_of_other_formulas": [{"formula": "SrBiF7", "space_group": "P2_1/m", "share_of_atoms": 0.643, "formation_energy_eV_per_atom": -2.795, "structure_is_by_analogy": true}, {"formula": "BiF5", "space_group": "I4/m", "share_of_atoms": 0.214, "formation_energy_eV_per_atom": -1.941, "structure_is_from": "the Materials Project"}, {"formula": "BiF3", "space_group": "Pnma", "share_of_atoms": 0.143, "formation_energy_eV_per_atom": -2.612, "structure_is_from": "the Materials Project"}], "energy_above_that_mixture_meV_per_atom": 55}, "structure": {"cell": {"a": 8.121, "b": 10.342, "c": 11.325}, "sites": [["Sr", "4a", 0, 0, 0.25], ["Bi", "8j", 0.1398, 0.3194, 0], ["F", "4d", 0.5, 0, 0], ["F", "8j", 0.1301, 0.7178, 0], ["F", "16k", 0.1028, 0.1887, 0.1349], ["F", "16k", 0.2387, 0.0737, 0.3729]], "relaxed_in": "r²SCAN", "before_relaxation": {"source": "a calculated one from the Alexandria database", "space_group": "Ibam", "cell": {"a": 8.242, "b": 10.496, "c": 11.505}, "sites": [["Sr", "4a", 0, 0, 0.25], ["Bi", "8j", 0.1401, 0.3194, 0], ["F", "4d", 0.5, 0, 0], ["F", "8j", 0.13, 0.7162, 0], ["F", "16k", 0.1022, 0.1884, 0.1355], ["F", "16k", 0.2391, 0.0732, 0.3719]]}}, "notes_on_the_results": {"notes": ["Through its 8 F, Sr shares corners with 8 Bi. Through its 7 F, Bi shares corners with 4 Sr and 3 Bi.", "No moments survive from a start with parallel spins.", "Its Fermi level lies about 0.7 eV above a gap of about 1.5 eV, with 2 electrons between them for every 28 atoms.", "With spin–orbit coupling it has no gap, as the last band that the electrons could fill and the next overlap by at least 0.19 eV. Without it there is none, as they overlap by at least 0.20 eV. The two overlaps come from different k-points, so a change in them needn't all be the coupling's.", "By the formula's charges, its Bi has a partly filled s shell, so in the real crystal those ions may split into two valences and open a gap. In our tests BaBiO₃, SrBiO₃ and BiO₂ were metals with one Bi site, but had gaps in lower forms with two."]}, "run_times": {"relaxation_and_ground_state": ["The learned potential PET-MAD, first guess at the structure, which DFT may not use (28 atoms): 15 s on 4 vCPUs (AMD EPYC).", "r²SCAN single point, 2 runs (28 atoms): 19 s (45 k-points, light settings) and 36 s (3×3×3 k-mesh, spin-polarised) on 4 vCPUs (AMD EPYC).", "r²SCAN single point, 2 runs (28 atoms): 8 s (45 k-points, spin-polarised, light settings) and 16 s (192 k-points) on 16 vCPUs (AMD EPYC).", "r²SCAN relaxation, 2 runs (28 atoms): 13 s (45 k-points, 5 steps) and 17 s (96 k-points, 3 steps) on 16 vCPUs (AMD EPYC).", "r²SCAN single point with band energies (28 atoms, 96 k-points, bands at 107 k-points): 35 s on 16 vCPUs (AMD EPYC).", "r²SCAN single point with density of states (28 atoms, 45 k-points, 360-point k-mesh for the density of states): 23 s on 16 vCPUs (AMD EPYC).", "r²SCAN+SOC single point with density of states (28 atoms, 45 k-points, 360-point k-mesh for the density of states): 8.0 min on 16 vCPUs (AMD EPYC).", "r²SCAN+SOC single point with band energies (28 atoms, 45 k-points, bands at 12 k-points): 26 s on 16 vCPUs (AMD EPYC).", "Together these used 2.8 vCPU-hours."]}}